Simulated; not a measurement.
{"material": "amorphous SiO₂/largely crystalline HfO₂ with an oxide layer of 75% Gd and 25% Dy", "family": "dipole layers between amorphous silica and largely crystalline hafnia", "design": {"dopant": "Dy", "codopant": "Gd", "share": 75}, "added_cations_1e14_per_cm2": {"Dy": 1.81, "Gd": 5.44}, "method": "Learned potentials made this structure. NEP89 quenched the two films, and PET-MAD relaxed them, and then, with every mass set to 25 u, melted the middle of the stack at 5000 K, held it at 3200 K for 4.5 ps, cooled it to 1400 K in 9 ps and then to 100 K, and relaxed it. r²SCAN in VASP at 420 eV (PAW, Γ point, dipole correction) then relaxed it for up to 12 steps, towards 0.12 eV/Å. Atoms tagged 0 stayed where the potentials put them, and those tagged 2 moved as one body. A threshold shift is the vacuum step of a blank, which is the same stack with a layer of HfO₂, less this stack's. The learned potential is poor for open 4f shells, so it melted Y in place of Dy, and only the DFT relaxation tells the two apart. There Dy is trivalent, with its 4f electrons held in the core, so their levels are left out of the gap. The learned potential is poor for open 4f shells, so it melted Y in place of Gd, and only the DFT relaxation tells the two apart. There Gd is trivalent, with its 4f electrons held in the core, so their levels are left out of the gap. Our DFT code has no PAW file of Eu, Gd or Yb with 4f in the core, so VASP calculated these cells. The undoped ones are our DFT code's.", "check_against_measurements": "This method missed its check: for six elements, differences between mean shifts were 0.32 V off, where 0.25 was allowed and predicting no change gives 0.44. That supports a large change's direction, and not its size. The other quantities are unchecked. Measured with Dy alone, in other stacks: about −0.25 V from a 1 nm cap, of which an unknown share reached the interface (Van Elshocht et al., Journal of Vacuum Science and Technology B 27, 209, 2009). Measured with Gd alone, in other stacks: about −0.35 V from a cap of unknown dose, though +0.11 V without the gate's silicon overlayer (Caraveo-Frescas et al., Applied Physics Letters, 2012).", "limits": "There is no silicon channel, gate metal or fixed charge, and the layer was put at the interface by hand. The potentials have no explicit long-range electrostatics. PET-MAD's energies favour large dipoles more than r²SCAN's do, so it probably exaggerates differences between layers. The slab's free faces can set its gap. The melt's height is fixed by an assumed volume for each oxide, which the added thickness mostly repeats.", "note": "This is one small glass. Its step scatters from glass to glass by 0.6 to 1.2 V, depending on the layer, so only the mean of many is a prediction. A state's shares are of its weight inside VASP's PAW spheres, and another division would give other shares.", "caution": "Some of these results are doubtful; see the notes after them.", "zero_of_the_shifts": "The blank only adds HfO₂ to HfO₂, which should shift nothing, yet its vacuum step lies 0.26 ± 0.05 V from that of the stack with no layer, for an unknown cause. So the zero of these shifts is unsure by about that much, and those from the blank were mostly more negative than the measured ones.", "threshold_shift_of_all_cells_V": {"mean": -0.475, "standard_error": 0.069, "cells": 128, "mean_from_the_stack_with_no_layer": -0.21}, "r2SCAN": {"vacuum_step_hafnia_less_silica_eV": -0.619, "slab_gap_eV": 4.077, "highest_filled_state_shares": {"O": 0.95, "Si": 0.0, "Hf": 0.05, "Gd": 0.0, "Dy": 0.0}, "lowest_empty_state_shares": {"O": 0.12, "Si": 0.0, "Hf": 0.85, "Gd": 0.02, "Dy": 0.0}, "threshold_shift_V": -0.297, "largest_force_left_eV_per_angstrom": 0.204, "dopants": {"Dy": {"effective_coordination_number": 5.23, "oxygen_bond_angstrom": 2.277, "share_of_its_oxygens_on_Si": 0.67, "share_of_its_oxygens_on_Hf": 0.33}, "Gd": {"effective_coordination_number": 5.33, "oxygen_bond_angstrom": 2.316, "share_of_its_oxygens_on_Si": 0.57, "share_of_its_oxygens_on_Hf": 0.57}}, "Si_O_Si_bridges": 37, "oxygens_on_one_Si": 22, "O_O_bonds": 0}, "structure_from_the_learned_potentials": {"cell_angstrom": [10.5, 10.5, 30.0], "elements": "O O O O O O O O O O Si O O Si O Si O Si Si Si O O Si O Si Si O O O O O O O O O Si Si Si Si O O O O Si Si Si Si O O O O O O Si O Si Si Si O Si Si O O O Si O O O O O O O O O Hf O O Hf O O O O Hf Hf O Hf Hf O O O O O O O Hf Hf Hf O O O Hf O O O O Hf O O O O O Hf Hf O O O O Hf O O O Hf Hf O O Hf Hf O O O Hf O Hf O O Hf Hf O Hf O Hf O O O Gd Gd O Gd Gd Dy O O O O O O O O O Gd O Dy O Gd", "tags": "11111101011001100110110011000111111010000000110010101101010001010100000021221212222211112112111112211221111222121222221121212211222221111121221111111111111111111111", "positions_angstrom": [[3.146, 5.008, 13.161], [1.975, 5.061, 10.725], [8.307, 9.5, 10.151], [0.03, 10.283, 11.295], [8.898, 3.17, 15.778], [9.658, 2.05, 13.528], [4.453, 9.65, 7.088], [0.92, 2.715, 16.55], [8.537, 1.467, 6.64], [6.083, 8.029, 10.708], [2.842, 5.873, 11.823], [7.376, 3.233, 5.327], [0.946, 4.693, 7.329], [9.212, 3.476, 14.143], [5.836, 3.212, 15.222], [6.876, 3.673, 9.25], [5.668, 2.308, 6.852], [3.909, 1.492, 19.792], [1.186, 3.642, 10.651], [7.638, 4.477, 6.368], [7.532, 4.664, 10.31], [6.964, 2.121, 9.736], [7.037, 1.801, 6.112], [3.736, 7.984, 9.147], [9.924, 2.078, 16.562], [9.807, 10.073, 9.864], [4.227, 7.091, 6.741], [0.634, 2.072, 6.92], [2.06, 8.692, 7.222], [4.673, 0.826, 14.932], [8.646, 6.712, 14.329], [4.226, 6.3, 11.058], [5.922, 0.041, 10.883], [10.094, 4.043, 10.747], [8.864, 6.174, 11.737], [10.15, 5.696, 7.352], [6.998, 9.311, 11.063], [1.544, 3.213, 7.658], [5.978, 0.838, 9.499], [6.539, 0.26, 5.735], [0.088, 8.867, 9.054], [5.784, 6.479, 8.717], [7.687, 3.846, 7.866], [4.573, 2.698, 7.978], [3.405, 10.328, 14.591], [4.952, 7.178, 9.925], [0.469, 8.68, 7.472], [9.09, 5.178, 6.227], [3.962, 9.236, 13.532], [5.279, 3.87, 8.892], [2.17, 0.538, 13.812], [10.352, 9.984, 6.696], [1.678, 2.632, 11.757], [4.588, 2.284, 15.615], [9.738, 0.863, 8.827], [7.905, 5.892, 13.101], [5.798, 6.813, 7.11], [9.067, 5.222, 10.361], [4.536, 1.378, 8.933], [9.944, 0.983, 7.226], [3.575, 8.362, 7.558], [7.463, 9.307, 12.595], [6.461, 5.6, 6.281], [7.977, 4.286, 13.46], [6.073, 9.755, 6.951], [9.588, 8.346, 17.179], [9.519, 5.755, 8.845], [6.605, 8.215, 6.799], [3.15, 3.108, 7.317], [6.627, 10.364, 8.367], [1.504, 2.949, 9.245], [10.481, 7.232, 6.955], [4.753, 1.255, 22.856], [2.145, 7.608, 17.857], [1.251, 7.976, 24.246], [1.248, 9.23, 22.662], [8.413, 9.789, 19.086], [6.5, 5.391, 23.145], [4.33, 0.189, 18.929], [1.253, 6.504, 22.858], [6.499, 4.016, 24.616], [8.247, 9.232, 22.663], [10.0, 5.393, 23.145], [4.753, 2.724, 24.247], [7.71, 3.586, 19.373], [1.159, 4.203, 20.439], [6.231, 9.53, 19.043], [9.996, 5.181, 20.943], [8.25, 6.507, 22.855], [1.95, 7.143, 12.323], [2.987, 5.011, 20.955], [1.254, 3.978, 22.666], [8.879, 5.815, 18.196], [6.684, 10.498, 20.791], [0.402, 6.828, 18.109], [2.961, 9.357, 17.925], [2.63, 3.657, 17.293], [3.002, 1.576, 24.673], [3.0, 4.017, 24.624], [6.724, 0.413, 17.713], [8.39, 6.796, 16.487], [9.996, 1.578, 24.673], [3.003, 6.828, 24.673], [6.441, 5.268, 21.094], [2.733, 2.594, 19.244], [5.175, 6.648, 17.35], [3.661, 5.212, 16.613], [6.5, 9.268, 24.621], [8.251, 1.26, 22.847], [4.751, 6.506, 22.854], [3.013, 0.817, 21.013], [9.998, 0.142, 23.146], [4.836, 4.346, 20.499], [6.499, 6.825, 24.672], [10.001, 6.828, 24.671], [4.757, 9.231, 22.661], [4.748, 3.979, 22.664], [3.0, 0.142, 23.145], [10.495, 6.25, 16.19], [0.124, 2.511, 20.214], [1.25, 1.254, 22.862], [8.186, 5.459, 20.046], [4.752, 7.976, 24.245], [7.75, 9.528, 15.198], [3.001, 9.269, 24.614], [8.251, 2.726, 24.242], [8.506, 10.06, 17.005], [9.841, 0.626, 15.784], [8.251, 3.984, 22.66], [6.505, 1.575, 24.67], [8.25, 7.976, 24.247], [9.999, 4.019, 24.617], [6.503, 0.139, 23.145], [4.642, 8.238, 18.524], [1.352, 4.891, 18.543], [1.101, 0.821, 20.344], [8.877, 8.664, 20.635], [7.447, 7.454, 20.1], [1.251, 2.727, 24.25], [1.446, 10.381, 18.712], [3.002, 5.389, 23.15], [9.996, 9.269, 24.618], [6.917, 7.994, 17.361], [4.451, 2.472, 17.243], [9.244, 10.304, 13.676], [6.036, 8.521, 14.144], [2.978, 9.76, 16.034], [1.519, 2.688, 13.794], [0.417, 6.634, 14.122], [4.821, 5.169, 14.561], [4.899, 7.198, 15.453], [0.29, 8.798, 13.721], [5.28, 4.988, 18.655], [9.159, 1.61, 17.913], [0.052, 4.4, 13.977], [10.334, 7.625, 19.901], [5.171, 2.411, 20.171], [6.737, 5.493, 16.456], [9.893, 0.07, 21.035], [8.263, 1.525, 20.035], [6.365, 6.366, 13.222], [1.772, 9.333, 12.313], [3.195, 3.034, 15.2], [6.65, 3.515, 17.413]]}, "structure_after_r2SCAN": {"cell_angstrom": [10.5, 10.5, 30.0], "elements": "O O O O O O O O O O Si O O Si O Si O Si Si Si O O Si O Si Si O O O O O O O O O Si Si Si Si O O O O Si Si Si Si O O O O O O Si O Si Si Si O Si Si O O O Si O O O O O O O O O Hf O O Hf O O O O Hf Hf O Hf Hf O O O O O O O Hf Hf Hf O O O Hf O O O O Hf O O O O O Hf Hf O O O O Hf O O O Hf Hf O O Hf Hf O O O Hf O Hf O O Hf Hf O Hf O Hf O O O Gd Gd O Gd Gd Dy O O O O O O O O O Gd O Dy O Gd", "tags": "11111101011001100110110011000111111010000000110010101101010001010100000021221212222211112112111112211221111222121222221121212211222221111121221111111111111111111111", "positions_angstrom": [[3.235, 5.051, 13.199], [2.029, 5.04, 10.782], [8.327, 9.552, 10.171], [0.113, 10.293, 11.27], [9.2, 3.267, 15.681], [9.802, 2.1, 13.428], [4.453, 9.65, 7.088], [1.236, 2.776, 16.456], [8.537, 1.467, 6.64], [6.11, 8.058, 10.684], [2.962, 5.872, 11.808], [7.376, 3.233, 5.327], [0.946, 4.693, 7.329], [9.42, 3.539, 14.017], [6.197, 3.206, 15.15], [6.876, 3.673, 9.25], [5.668, 2.308, 6.852], [4.367, 1.453, 19.685], [1.22, 3.628, 10.669], [7.638, 4.477, 6.368], [7.565, 4.64, 10.314], [6.964, 2.12, 9.729], [7.037, 1.801, 6.112], [3.736, 7.984, 9.147], [10.225, 2.166, 16.459], [9.834, 10.081, 9.87], [4.227, 7.091, 6.741], [0.634, 2.072, 6.92], [2.06, 8.692, 7.222], [4.992, 0.814, 14.846], [8.935, 6.762, 14.247], [4.347, 6.211, 11.018], [5.922, 0.05, 10.887], [10.135, 4.05, 10.749], [8.932, 6.24, 11.652], [10.15, 5.696, 7.352], [7.015, 9.335, 11.081], [1.544, 3.213, 7.658], [5.978, 0.838, 9.499], [6.539, 0.26, 5.735], [0.088, 8.867, 9.054], [5.784, 6.479, 8.717], [7.687, 3.846, 7.866], [4.573, 2.698, 7.978], [3.65, 10.381, 14.532], [4.983, 7.192, 9.921], [0.469, 8.68, 7.472], [9.09, 5.178, 6.227], [4.149, 9.236, 13.504], [5.279, 3.87, 8.892], [2.44, 0.621, 13.75], [10.352, 9.984, 6.696], [1.748, 2.592, 11.735], [4.981, 2.264, 15.582], [9.738, 0.863, 8.827], [8.089, 5.969, 13.074], [5.798, 6.813, 7.11], [9.096, 5.216, 10.35], [4.536, 1.378, 8.933], [9.944, 0.983, 7.226], [3.575, 8.362, 7.558], [7.526, 9.341, 12.594], [6.461, 5.6, 6.281], [8.16, 4.358, 13.398], [6.073, 9.755, 6.951], [9.891, 8.316, 17.094], [9.519, 5.755, 8.845], [6.605, 8.215, 6.799], [3.15, 3.108, 7.317], [6.627, 10.364, 8.367], [1.504, 2.949, 9.245], [10.481, 7.232, 6.955], [5.276, 1.1, 22.757], [2.363, 7.65, 17.83], [1.774, 7.821, 24.147], [1.771, 9.074, 22.564], [8.858, 9.86, 18.954], [7.022, 5.236, 23.046], [4.745, 0.127, 18.839], [1.776, 6.349, 22.759], [7.022, 3.861, 24.517], [8.77, 9.076, 22.564], [10.523, 5.238, 23.047], [5.275, 2.569, 24.148], [8.188, 3.664, 19.392], [1.648, 4.111, 20.364], [6.62, 9.424, 18.929], [10.487, 5.039, 20.874], [8.773, 6.352, 22.757], [2.172, 7.238, 12.208], [3.508, 4.887, 20.862], [1.776, 3.823, 22.567], [9.126, 5.744, 18.027], [7.234, 10.344, 20.737], [0.699, 6.719, 18.01], [3.328, 9.325, 17.861], [3.008, 3.593, 17.253], [3.525, 1.421, 24.574], [3.523, 3.862, 24.525], [7.06, 0.25, 17.536], [8.688, 6.826, 16.376], [10.518, 1.423, 24.574], [3.525, 6.673, 24.575], [6.966, 5.261, 21.016], [3.15, 2.542, 19.184], [5.522, 6.6, 17.312], [3.998, 5.162, 16.646], [7.023, 9.113, 24.522], [8.774, 1.104, 22.748], [5.273, 6.351, 22.755], [3.523, 0.772, 20.941], [10.521, -0.013, 23.048], [5.38, 4.296, 20.422], [7.022, 6.67, 24.574], [10.523, 6.672, 24.573], [5.279, 9.076, 22.562], [5.27, 3.824, 22.566], [3.523, -0.013, 23.047], [10.803, 6.214, 16.119], [0.577, 2.422, 20.172], [1.772, 1.099, 22.764], [8.689, 5.582, 19.974], [5.275, 7.82, 24.146], [8.112, 9.497, 15.165], [3.524, 9.114, 24.516], [8.773, 2.571, 24.143], [8.897, 10.102, 16.914], [10.168, 0.71, 15.696], [8.773, 3.828, 22.561], [7.028, 1.42, 24.571], [8.772, 7.821, 24.148], [10.522, 3.864, 24.518], [7.026, -0.016, 23.046], [4.966, 8.19, 18.443], [1.718, 4.839, 18.479], [1.589, 0.768, 20.355], [9.137, 8.716, 20.517], [7.67, 7.559, 19.938], [1.773, 2.572, 24.151], [1.874, 10.349, 18.713], [3.524, 5.234, 23.051], [10.518, 9.114, 24.519], [7.204, 7.947, 17.258], [4.842, 2.438, 17.204], [9.448, 10.359, 13.553], [6.234, 8.588, 14.278], [3.253, 9.851, 16.001], [1.818, 2.812, 13.802], [0.737, 6.686, 14.052], [5.071, 5.159, 14.557], [5.036, 7.17, 15.468], [0.558, 8.872, 13.658], [5.762, 4.98, 18.592], [9.383, 1.761, 17.788], [0.253, 4.465, 13.831], [10.34, 7.324, 19.803], [5.65, 2.358, 20.045], [7.026, 5.526, 16.26], [10.401, -0.066, 20.96], [8.731, 1.585, 20.035], [6.558, 6.444, 13.266], [1.973, 9.436, 12.246], [3.584, 3.043, 15.173], [7.209, 3.576, 17.336]]}, "notes_on_the_results": {"known_limit": "Where our DFT code holds a lanthanide's 4f shell in the core, it uses pslibrary's PAW files with an added f projector. That projector was set by agreement with VASP, so a repeat in VASP isn't wholly independent. "}, "run_times": ["melt and quench of 2 cells with the learned potential PET-MAD, 64 runs (164 atoms): 1,963 to 4,196 s each on 4 vCPUs (AMD EPYC, Intel Xeon).", "r²SCAN relaxation in VASP, 128 runs (164 atoms): 984 to 3,728 s each on 16 vCPUs (AMD EPYC, Intel Xeon).", "HSE06 single point in VASP, 4 runs (164 atoms): 1,331 to 1,927 s each on 16 vCPUs (AMD EPYC, Intel Xeon)."]}